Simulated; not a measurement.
{"formula": "CaLaMg2Ge2", "space_group": "P-3m1", "property": "orbital make-up of the electronic states", "method": {"name": "r²SCAN, with Löwdin's projections of the states", "program": "our DFT code", "known_error": "In our tests on 61 crystals, our DFT code and VASP agreed within 0.05 eV on a centre and 1 point on a share nine times in ten, but another choice of orbitals often changes a share by 10 to 60% of itself, and typically moves a centre by 0.1 eV, or by 0.3 for an early metal's d and 0.7 for a metal's p."}, "notes": ["Our DFT code projects the states on free atoms' orbitals, made orthogonal by Löwdin's method, and our own script averages over energy, so counts and shares are approximate.", "A shell's centre is the mean energy of the middle 80% of its filled states, over all its element's atoms, and its marks are the means around their 10% and 90% points. Its count includes its share of the bonds, so a formally empty shell has one too.", "Energies are from the Fermi level, and states are counted down to −12 eV, or −17 for La 5d, Ge 4s and Ge 4p. A shell may have gaps between its marks, so its centre is a mean and needn't be a level. Weight in a distant band can pull a mark far out, and the centre too.", "Densities of states are of both spins, and are converged to about 5%, except beside narrow peaks and in dips. Those at the Fermi level are averaged over about 0.1 eV, so beside a steep edge they take in its tail.", "The rest of the states lies in shells that aren't named, such as most elements' outer s, or in no orbital, as between the atoms. Most metals' empty p shells aren't projected on, so their neighbours' counts and shares take in part of that weight.", "The empty d shell of Ca is projected on for the shares, and not for the counts.", "The d shells of Ca and La are wide enough to take in part of the neighbours' states, so their weight in the filled states and at the Fermi level can be too high.", "The f shell of La is empty in the free atom, so its count is mixed in from other states, and its weight in the filled states and at the Fermi level depends much on the projection."], "structure": {"cell": {"a": 4.647, "c": 7.621}, "sites": [["Ca", "1a", 0, 0, 0], ["La", "1b", 0, 0, 0.5], ["Mg", "2d", "1/3", "2/3", 0.2134], ["Ge", "2d", "1/3", "2/3", 0.7616]], "relaxed_in": "r²SCAN", "starting_structure": "a calculated one from the Alexandria database"}, "values": {"filled_shells": {"La 5d": {"electrons_per_atom": 2.4, "centre_eV": -2.08, "lower_mark_eV": -6.4, "upper_mark_eV": -0.2}, "La 4f": {"electrons_per_atom": 0.1, "centre_eV": -1.73, "lower_mark_eV": -4.4, "upper_mark_eV": -0.2}, "Ge 4s": {"electrons_per_atom": 1.6, "centre_eV": -8.74, "lower_mark_eV": -9.2, "upper_mark_eV": -6.7}, "Ge 4p": {"electrons_per_atom": 4.0, "centre_eV": -2.46, "lower_mark_eV": -4.1, "upper_mark_eV": -1.3}}, "states_at_the_fermi_level_per_eV_per_atom": 0.33, "mean_states_per_eV_per_atom_in_ranges_from_the_fermi_level": {"−1.5 to 0 eV": 0.27, "−0.3 to 0 eV": 0.3, "0 to 0.3 eV": 0.36, "0 to 1.5 eV": 0.66}, "shares_at_the_fermi_level_percent": {"La 5d": 53, "Ca 3d": 17, "Ge 4p": 11, "La 4f": 4, "Ge 4s": 1, "the rest": 13}, "states_at_the_fermi_level_per_eV_per_atom_of_its_element": {"Ca 3d": 0.34, "La 5d": 1.06, "La 4f": 0.078, "Ge 4s": 0.007, "Ge 4p": 0.11}}, "ground_state": {"method": "r²SCAN", "program": "our DFT code", "energy_above_hull_meV_per_atom": 75, "magnetic_order": "none"}, "notes_on_the_results": {"notes": ["Within 1.5 eV of the Fermi level the density of states, per eV and atom and averaged over about 0.1 eV, is highest (1.41) at the upper end of that range. Within 1.5 eV of the Fermi level it is lowest (0.12) at −0.80 eV."]}, "run_times": {"this_property": ["Our DFT code, r²SCAN single point with density of states, 2 runs (6 atoms, 405 k-points, 2,304-point k-mesh for the density of states): 10 to 12 s each on 16 vCPUs (AMD EPYC).", "Of these, the runs added for the analysis of the shells (methods run: r²SCAN) used 3.2 vCPU-minutes.", "Of these, the runs added for the analysis of the Fermi level (methods run: r²SCAN) used 2.7 vCPU-minutes.", "A calculation may also rest on runs that weren't added for it."]}}